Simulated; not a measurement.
{"formula": "LaNi2Ga2", "space_group": "I4/mmm", "property": "relaxed structure and formation energy", "method": {"name": "r²SCAN", "program": "dft", "known_error": "On alloys and other crystals with few anions or none in our tests, it missed measured formation enthalpies by 0.05 eV per atom and volumes by 1.5% on average. Its competing phases and elements may have used any of our builds. Put on one zero, their energies agreed within 0.13 meV per atom in nine of ten, but about one magnetic run in fifty ended in another state."}, "notes": ["A learned potential took the relaxation's first steps, and DFT finished it. No distortion of lower symmetry was looked for, except any that an order of spins or orbitals brings, so the crystal may be unstable against one.", "The hull is built from a list of measured and predicted phases of these elements, in the same method. Most of those were relaxed by a learned potential and then loosely by DFT, which in a few left the potential's cell as it was.", "In our tests the cohesive energies of 22 transition metals missed by 0.4 eV per atom on average, and a compound carries its elements' errors in proportion.", "The states at the Fermi level are averaged over about 0.1 eV.", "The formation energy is relative to double hcp La, ferromagnetic fcc Ni and α-Ga."], "caution": "Some of these results are doubtful; see the notes after them.", "structure": {"cell": {"a": 4.118, "c": 10.223}, "sites": [["La", "2a", 0, 0, 0], ["Ni", "4e", 0, 0, 0.3804], ["Ga", "4d", 0, 0.5, 0.25]], "relaxed_in": "r²SCAN", "before_relaxation": {"source": "a calculated one from the Alexandria database", "space_group": "I4/mmm", "cell": {"a": 4.127, "c": 10.389}, "sites": [["La", "2a", 0, 0, 0], ["Ni", "4e", 0, 0, 0.3826], ["Ga", "4d", 0, 0.5, 0.25]]}}, "values": {"formation_energy_eV_per_atom": -0.521, "energy_above_hull_meV_per_atom": 54, "cohesive_energy_eV_per_atom": 4.3, "band_gap_eV": 0.0, "states_at_fermi_level_per_eV_per_atom": 0.77, "unenhanced_sommerfeld_coefficient_mJ_per_K2_per_mol_of_atoms": 1.81, "density_g_per_cm3": 7.58, "volume_Å3_per_atom": 17.34, "magnetic_order": "none", "dimensions_of_bonding": 3, "is_polar": false, "nearest_neighbours_Å": {"Ni–Ga": 2.45, "Ni–Ni": 2.45, "La–Ni": 3.16}, "neighbours": {"La": "8 Ni at 3.16 Å and 8 Ga at 3.28 Å", "Ni": "1 Ni at 2.45 Å, 4 Ga at 2.45 Å and 4 La at 3.16 Å", "Ga": "4 Ni at 2.45 Å, 4 Ga at 2.91 Å and 4 La at 3.28 Å [distorted cuboctahedron]"}, "lowest_mixture_of_other_formulas": [{"formula": "LaNiGa2", "space_group": "Cmmm", "share_of_atoms": 0.4, "formation_energy_eV_per_atom": -0.672, "structure_is_from": "the Materials Project"}, {"formula": "LaNi2Ga3", "space_group": "Cmcm", "share_of_atoms": 0.3, "formation_energy_eV_per_atom": -0.612, "structure_is_by_analogy": true}, {"formula": "LaNi4Ga", "space_group": "Cmmm", "share_of_atoms": 0.3, "formation_energy_eV_per_atom": -0.408, "structure_is_by_analogy": true}], "energy_above_that_mixture_meV_per_atom": 54}, "notes_on_the_results": {"notes": ["In a separate calculation of its elastic constants at 0 K, a strain lowered the structure's energy, so it came out mechanically unstable. These values are for it undistorted.", "Another structure of this formula, one built by analogy with a form of LaPd₂Ga₂, in space group P4/nmm, lies 44 meV per atom below the crystal. That structure has a formation energy of −0.565 eV per atom and 17.3 Å³ per atom, and is listed with 10 atoms in its primitive cell. On its own mesh of k-points, that structure's gap is zero in r²SCAN.", "No lower state came from starting with parallel or opposed spins."]}, "run_times": {"relaxation_and_ground_state": ["The learned potential PET-OMat, first guess at the structure, which DFT may not use (5 atoms): 10 s on 4 vCPUs (AMD EPYC).", "r²SCAN single point, 12 runs: from 8 s (5 atoms, 392 k-points, light settings) to 32 s (10 atoms, 200 k-points, spin-polarised, light settings) on 4 vCPUs (Intel Xeon), summing to 3.1 min.", "r²SCAN relaxation (5 atoms, 512 k-points, 5 steps): 17 s on 4 vCPUs (Intel Xeon).", "r²SCAN single point with band energies (5 atoms, 512 k-points, bands at 210 k-points): 27 s on 4 vCPUs (Intel Xeon).", "Together these used 16 vCPU-minutes."]}}